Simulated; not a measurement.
{"formula": "CsPbScF6", "space_group": "P312", "property": "electric field gradients and quadrupole couplings", "method": {"name": "r²SCAN", "program": "dft", "known_error": "In our tests on 74 crystals, 83 quadrupole couplings of various elements lay typically 10% from the measured ones, and within 25% four times in five, though small ones can be far off."}, "notes": ["The gradients are for atoms at rest. Vzz is the tensor's principal value of largest size. A coupling is the size of eQVzz/h, for the isotope's tabulated quadrupole moment Q (Stone, IAEA, INDC(NDS)-0833, 2021).", "Spin–orbit coupling is left out, which can move the gradients at and beside Pb. In our tests it moved some heavy elements' by next to nothing, and Bi's in Bi₂Se₃ by over half.", "We haven't compared a gradient at Pb with measurement, so the known error doesn't cover it.", "The remaining notes are on the crystal's structure and ground state.", "The gap of a halide in r²SCAN is typically 25 to 35% too narrow, by our tests.", "With spin–orbit coupling a gap in r²SCAN is usually too narrow, so it needn't be nearer the real one than the gap without."], "values": {"sites": {"Cs": {"Vzz_1e21_V_per_m2": -2.13, "asymmetry": 0.0, "isotope": "133Cs", "quadrupole_coupling_size_MHz": 0.177, "highest_NQR_line_MHz": 0.038}, "Pb": {"Vzz_1e21_V_per_m2": 14.9, "asymmetry": 0.0}, "Sc": {"Vzz_1e21_V_per_m2": 0.84, "asymmetry": 0.0, "Vzz_axis": "along c", "isotope": "45Sc", "quadrupole_coupling_size_MHz": 4.45, "highest_NQR_line_MHz": 0.953}, "F": {"Vzz_1e21_V_per_m2": 2.48, "asymmetry": 0.73}}}, "structure": {"cell": {"a": 6.177, "c": 6.043}, "sites": [["Cs", "1a", 0, 0, 0], ["Pb", "1d", "1/3", "2/3", 0.5], ["Sc", "1f", "2/3", "1/3", 0.5], ["F", "6l", 0.4079, 0.0499, 0.3119]], "relaxed_in": "r²SCAN", "starting_structure": "a calculated one from the Alexandria database"}, "ground_state": {"method": "r²SCAN", "program": "dft", "energy_above_hull_meV_per_atom": 63, "magnetic_order": "none"}, "run_times": {"this_property": ["r²SCAN single point with electric field gradients (9 atoms, 6×6×6 k-mesh): 23 s on 4 vCPUs (Intel Xeon)."]}}